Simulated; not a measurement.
{"formula": "ZnV3O8", "space_group": "Cm", "property": "magnetic ground state among collinear orders", "method": {"name": "r²SCAN+U (U = 1 eV on V)", "program": "dft", "known_error": "On oxides and halides with a U in our tests, it told rightly whether a magnet has a net moment or is an antiferromagnet in 158 of 184, missed measured ordered moments by 0.3 μB on average, and gave an order to 10 of 11 that really have none. Its competing phases and elements may have used one too. Put on one zero, their energies agreed within 0.13 meV per atom in nine of ten, but about one magnetic run in fifty ended in another state."}, "notes": ["The moments are spins alone, and a site's is that within a sphere whose radius is about 0.4 of its atom's shortest bond.", "A label such as V1 counts that element's sites, in the structure's order.", "A U can give moments to a compound with one d electron that really has none, as it does the metal SrVO₃, and VO₂, whose ions really pair."], "caution": "Some of these results are doubtful; see the notes after them.", "structure": {"cell": {"a": 12.074, "b": 3.658, "c": 6.478, "beta": 106.25}, "sites": [["Zn", "2a", 0, 0, 0], ["V", "2a", 0.101, 0, 0.5708], ["V", "2a", 0.2969, 0, 0.0177], ["V", "2a", 0.4005, 0, 0.5886], ["O", "2a", 0.0706, 0, 0.312], ["O", "2a", 0.1527, 0, 0.9408], ["O", "2a", 0.2511, 0, 0.6509], ["O", "2a", 0.339, 0, 0.3082], ["O", "2a", 0.4421, 0, 0.922], ["O", "2a", 0.566, 0, 0.6085], ["O", "2a", 0.8179, 0, 0.0102], ["O", "2a", 0.9429, 0, 0.6265]], "relaxed_in": "r²SCAN+U (U = 1 eV on V)", "starting_structure": "a calculated one from the Alexandria database"}, "values": {"magnetic_order": "ferromagnetic", "kind_of_order_is_decided_in_this_method": false, "net_moment_μB_per_formula_unit": 1.0, "magnetisation_T": 0.085, "site_moments_μB": {"V1": 0.11, "V2": 0.04, "V3": 0.72, "O3": -0.05, "O4": -0.06}, "list_of_orders": [{"order": "parallel spins", "energy_meV_per_magnetic_atom": 0}, {"order": "spins opposed in none of the V3–V3 pairs at 3.66 Å, none at 6.31 Å and all at 6.48 Å", "energy_meV_per_magnetic_atom": 0.7}, {"order": "spins opposed in none of the V3–V3 pairs at 3.66 Å, all at 6.31 Å and none at 6.48 Å", "energy_meV_per_magnetic_atom": 4.9}, {"order": "spins opposed in none of the V3–V3 pairs at 3.66 Å, all at 6.31 Å and all at 6.48 Å", "energy_meV_per_magnetic_atom": 5.3}, {"order": "spins opposed in all of the V3–V3 pairs at 3.66 Å, half at 6.31 Å and all at 6.48 Å", "energy_meV_per_magnetic_atom": 20}]}, "ground_state": {"method": "r²SCAN+U", "program": "dft", "energy_above_hull_meV_per_atom": 62}, "notes_on_the_results": {"notes": ["By their coarse meshes of k-points, the list's energies can be several meV off.", "The crystal lies 62 meV per atom above another structure of this formula, a measured one (COD 1525827) in space group Iba2.", "The magnetic order is undecided, since the lowest states are too close to rank with confidence. One of them has opposed spins and no net moment, and the values are for another. The pairs that O bridges at over 140° are V–O–V at 3.66 Å (149°).", "This is the lowest state found from eight collinear starts. The list's distances and energies, per magnetic atom, are from rougher runs with fewer k-points, on the structure relaxed from parallel spins. With the full k-points, and relaxed only where that promised a gain, the best other state lies 0.7 meV per magnetic atom higher. The list leaves out further states, from +12.5 up. The atoms that count as magnetic here are 1/3 of the V.", "The electrons with a U may settle in several states, and this is the lowest that a search found in this cell."]}}